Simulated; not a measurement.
{"formula": "ZrNi", "space_group": "Pmma", "property": "Bader charges", "method": {"name": "r²SCAN, with Bader's analysis of the density", "program": "our DFT code", "known_error": "In our tests on over 100 crystals, our DFT code's and VASP's mean charges of an element differed by 0.01 e in the median, and by about 0.3 e at most, in perchlorates, where our DFT code's match a calculation with all the electrons."}, "notes": ["A Bader charge is not an oxidation state: in a salt it's usually smaller, and in an alloy it also counts how the atoms share the space.", "Our own script averages the atoms' charges, and gives any maximum of the density on a bond between two like atoms of a non-metal or metalloid to those atoms.", "Electrons between the atoms, as in an electride, count as an atom's unless the density has a maximum there."], "values": {"mean_charges_e": {"Zr": 1.36, "Ni": -1.36}, "mean_basin_volumes_Å3": {"Zr": 14.9, "Ni": 18.1}}, "structure": {"cell": {"a": 4.203, "b": 3.142, "c": 4.982}, "sites": [["Zr", "2e", 0.25, 0, 0.2342], ["Ni", "2f", 0.25, 0.5, 0.6674]], "relaxed_in": "r²SCAN", "starting_structure": "a calculated one from the Open Quantum Materials Database"}, "ground_state": {"method": "r²SCAN", "program": "our DFT code", "energy_above_hull_meV_per_atom": 75, "magnetic_order": "none"}, "notes_on_the_results": {"notes": ["The remaining notes are on the crystal's structure and ground state.", "The crystal lies 75 meV per atom above another structure of this formula, a measured one (COD 2310219) in space group Cmcm."]}, "run_times": {"this_property": ["Our DFT code, r²SCAN single point with Bader charges (4 atoms, 3,240 k-points): 41 s on 4 vCPUs (Intel Xeon)."]}}